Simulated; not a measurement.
{"formula": "HfIrAl", "space_group": "Pnma", "property": "plasma frequency and Fermi velocity", "method": {"name": "r²SCAN", "program": "The DFT code and BoltzTraP2 26.3.1", "known_error": "In our tests on 28 metals, its plasma frequencies missed the measured ones by 13% in the median and were mostly too high, most of all in the magnets Fe and FeSn, at 1.7 and 2.6 times the measured."}, "notes": ["BoltzTraP2 interpolated the bands from 2934 irreducible k-points. The sums over the Fermi surface are at 300 K, without spin–orbit coupling. The plasma frequency is Drude's, unscreened. All electrons are taken to have one mean free path λ, which isn't calculated. Correlations that make electrons heavier are left out."], "structure": {"cell": {"a": 6.33, "b": 4.271, "c": 7.554}, "sites": [["Hf", "4c", 0.026, 0.25, 0.1777], ["Ir", "4c", 0.249, 0.25, 0.8819], ["Al", "4c", 0.1422, 0.25, 0.5587]], "relaxed_in": "r²SCAN", "starting_structure": "a calculated one from the Open Quantum Materials Database"}, "values": {"plasma_frequency_eV": 3.45, "rms_fermi_velocity_1e5_m_per_s": 4.32, "resistivity_times_mean_free_path_1e-16_ohm_m2": 19.0, "lowest_plasma_frequency_eV": 2.81, "highest_plasma_frequency_eV": 3.75, "resistivity_times_mean_free_path_along_best_axis_1e-16_ohm_m2": 16.6, "resistivity_times_mean_free_path_along_worst_axis_1e-16_ohm_m2": 26.1}, "ground_state": {"method": "r²SCAN", "program": "dft", "energy_above_hull_meV_per_atom": 0, "magnetic_order": "none"}, "notes_on_the_results": {"notes": ["The plasma frequency is 3.75 eV along a, 3.72 along b and 2.81 along c, with a root mean square of 3.45. On their own k-mesh, these sums have 0.42 states per eV and atom at the Fermi level.", "The resistivity times λ is 16.6 × 10⁻¹⁶ Ω m² along a, 16.7 along b and 26.1 along c, with a harmonic mean of 19.0."]}, "run_times": {"this_property": ["r²SCAN single point with band energies, 11 runs (12 atoms, 224 k-points): from 12 s (bands at 75 k-points) to 40 s (bands at 978 k-points) on 16 vCPUs (AMD EPYC), summing to 4.4 min.", "BoltzTraP2, band interpolation and Boltzmann transport, 5 runs (12 atoms, 8 bands): from 3 s (75 irreducible k-points) to 57 s (2,934 irreducible k-points) on 4 vCPUs (AMD EPYC), summing to 78 s.", "Together these used 76 vCPU-minutes."]}}